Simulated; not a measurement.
{"formula": "TlLu(CO3)2", "space_group": "C2/c", "property": "electric field gradients and quadrupole couplings", "method": {"name": "r²SCAN", "program": "dft", "known_error": "In our tests on 74 crystals, 83 quadrupole couplings of various elements lay typically 10% from the measured ones, and within 25% four times in five, though small ones can be far off."}, "notes": ["The gradients are for atoms at rest. Vzz is the tensor's principal value of largest size. A coupling is the size of eQVzz/h, for the isotope's tabulated quadrupole moment Q (Stone, IAEA, INDC(NDS)-0833, 2021). A site's number counts its element's sites in the structure's order.", "Spin–orbit coupling is left out, which can move the gradients at and beside Tl and Lu. In our tests it moved some heavy elements' by next to nothing, and Bi's in Bi₂Se₃ by over half.", "We haven't compared a gradient at Tl with measurement, so the known error doesn't cover it.", "The remaining notes are on the crystal's structure and ground state.", "The gap in r²SCAN is typically 20 to 30% too narrow, by our tests.", "With spin–orbit coupling a gap in r²SCAN is usually too narrow, so it needn't be nearer the real one than the gap without."], "caution": "Some of these results are doubtful; see the notes after them.", "structure": {"cell": {"a": 8.698, "b": 9.857, "c": 6.881, "beta": 108.09}, "sites": [["Tl", "4e", 0, 0.1018, 0.25], ["Lu", "4e", 0, 0.6622, 0.25], ["C", "8f", 0.2081, 0.3874, 0.2247], ["O", "8f", 0.094, 0.3302, 0.0827], ["O", "8f", 0.1594, 0.1769, 0.6918], ["O", "8f", 0.1907, 0.4925, 0.7845]], "relaxed_in": "r²SCAN", "starting_structure": "a guess, made by putting other elements into another crystal's structure, and relaxing or resizing it with learned potentials"}, "values": {"sites": {"Tl": {"Vzz_1e21_V_per_m2": 6.43, "asymmetry": 0.02}, "Lu": {"Vzz_1e21_V_per_m2": -3.79, "asymmetry": 0.54, "isotope": "175Lu", "quadrupole_coupling_size_MHz": 320, "highest_NQR_line_MHz": 66.4}, "C": {"Vzz_1e21_V_per_m2": 2.88, "asymmetry": 0.08}, "O1": {"Vzz_1e21_V_per_m2": 12.4, "asymmetry": 0.9, "Vzz_axis": "towards a neighbouring C", "isotope": "17O", "quadrupole_coupling_size_MHz": 7.66, "highest_NQR_line_MHz": 2.06}, "O2": {"Vzz_1e21_V_per_m2": 12.2, "asymmetry": 0.93, "Vzz_axis": "towards a neighbouring C", "isotope": "17O", "quadrupole_coupling_size_MHz": 7.55, "highest_NQR_line_MHz": 2.02}, "O3": {"Vzz_1e21_V_per_m2": 12.2, "asymmetry": 0.94, "Vzz_axis": "towards a neighbouring C", "isotope": "17O", "quadrupole_coupling_size_MHz": 7.53, "highest_NQR_line_MHz": 2.01}}}, "ground_state": {"method": "r²SCAN", "program": "dft", "energy_above_hull_meV_per_atom": 0, "magnetic_order": "none"}, "notes_on_the_results": {"notes": ["By Löwdin's projections, O1's p orbital along the axis of Vzz holds 1.42 electrons, and the two across it 1.72 each on average; O2's p orbital along the axis of Vzz holds 1.43 electrons, and the two across it 1.72 each on average; O3's p orbital along the axis of Vzz holds 1.43 electrons, and the two across it 1.72 each on average. These counts move charge from anions to cations, so they compare only between sites with like neighbours, and to about 0.03 electron. In our tests such counts followed large changes of a gradient, but not always those of about 10%.", "Where the asymmetry is near 1, Vzz's sign and axis say little."]}, "run_times": {"this_property": ["r²SCAN single point with electric field gradients (20 atoms, 144 k-points): 8 s on 16 vCPUs (Intel Xeon).", "r²SCAN single point (20 atoms, 144 k-points): 13 s on 16 vCPUs (Intel Xeon).", "Together these used 5.6 vCPU-minutes."]}}